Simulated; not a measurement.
{"formula": "NdOs4Sb12", "space_group": "Im-3", "property": "vacancy", "of": {"defect": "Os vacancy", "charge": 0}, "method": {"name": "r²SCAN supercell, relaxed in a fixed cell", "program": "our DFT code", "known_error": "In 25 pure metals the vacancy's energy was 0.3 eV from the measured one on average and up to 1.1 eV off; no alloy or metallic compound was checked, and of magnetic compounds only two oxides, whose O vacancies were 0.3 and 0.9 eV too high."}, "notes": ["It is in a supercell of 51 atoms that repeats every 9.4 Å.", "The 4f electrons of Nd are held in the core, so their moments are left out, and their number can't change beside a vacancy.", "In the compound the chemical potential of Os is at most its element's, and wherever it is lower, the vacancy costs less by as much.", "The values leave out spin–orbit coupling.", "The remaining notes are on the crystal's structure and ground state.", "Nd is calculated as trivalent, with its 4f electrons held in the core, so their moment and levels are left out. Its PAW file is pslibrary's, regenerated with an added f projector that was set by agreement with VASP.", "The ground state's values with spin–orbit coupling are our DFT code's without it, plus the changes that VASP finds in r²SCAN, since our DFT code can't add it with our PAW files that hold 4f electrons in the core."], "caution": "Some of these results are doubtful; see the notes after them.", "values": {"formation_energy_with_its_atom_put_in_its_element_eV": 1.36, "the_same_with_no_atom_moved_eV": 1.45, "element_as": "hcp Os (space group P6_3/mmc)", "change_of_net_moment_without_4f_moments_muB": 0.0}, "structure": {"cell": {"a": 9.362}, "sites": [["Nd", "2a", 0, 0, 0], ["Os", "8c", 0.25, 0.25, 0.25], ["Sb", "24g", 0, 0.1565, 0.3396]], "relaxed_in": "r²SCAN", "starting_structure": "a calculated one from the Materials Project"}, "ground_state": {"method": "r²SCAN", "program": "our DFT code", "energy_above_hull_meV_per_atom": 0, "magnetic_order_without_4f_moments": "none"}, "notes_on_the_results": {"notes": ["Relaxing moves the nearest atoms: 6 Sb by 0.02 Å inwards on average.", "A learned potential (PET-OMat) gave DFT its first guess. It finds the crystal itself ready to distort, which may be its own error, so it didn't look for other minima, and one may be lower.", "The remaining notes are on the crystal's structure and ground state.", "The ground state's Fermi level lies about 0.6 eV below a gap of about 0.4 eV, with 1 hole between them for every 17 atoms."]}, "run_times": {"this_property": ["The learned potential PET-OMat, relaxations of a supercell with a vacancy (50 atoms, 1 defect position): 55 s on 16 vCPUs (AMD EPYC).", "Our DFT code, r²SCAN relaxation in a fixed cell, 2 runs (15 k-points): 44 s (50 atoms, 5 steps) and 72 s (51 atoms, 6 steps) on 16 vCPUs (AMD EPYC).", "Our DFT code, r²SCAN single point, 6 runs: from 27 s (17 atoms, 432 k-points) to 4.2 min (51 atoms, 144 k-points) on 16 vCPUs (AMD EPYC), summing to 11 min.", "Our DFT code, r²SCAN single point (17 atoms, 45 k-points): 20 s on 4 vCPUs (AMD EPYC).", "Together these used 3.7 vCPU-hours.", "Its runs, timed or not, include those on the perfect crystal, but not any shared ones behind its element's energy."]}}